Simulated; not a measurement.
{"formula": "Sr2Au4SnGe3", "space_group": "P-4m2", "property": "band gap", "method": {"name": "HSE06, without phonons or spin–orbit coupling", "program": "dft", "known_error": "In our tests HSE06 closed several narrow gaps, of up to 0.3 eV, and an optical one of 0.75 eV. A zero can also be false where the real crystal has a lower symmetry."}, "values": {"band_gap_eV": 0.0, "band_gap_with_spin_orbit_eV": null}, "structure": {"cell": {"a": 4.523, "c": 10.94}, "sites": [["Sr", "2g", 0, 0.5, 0.2373], ["Au", "1a", 0, 0, 0], ["Au", "1b", 0.5, 0.5, 0], ["Au", "2g", 0, 0.5, 0.6444], ["Sn", "1c", 0.5, 0.5, 0.5], ["Ge", "1d", 0, 0, 0.5], ["Ge", "2g", 0, 0.5, 0.8752]], "relaxed_in": "r²SCAN", "starting_structure": "a calculated one from the Alexandria database"}, "ground_state": {"method": "r²SCAN", "program": "dft", "energy_above_hull_meV_per_atom": 9, "band_gap_eV": 0.0, "band_gap_with_spin_orbit_eV": 0.0, "magnetic_order": "none"}, "notes_on_the_results": {"notes": ["HSE06 with spin–orbit coupling wasn't run, since so plain a metal would have no gap with it either."]}, "run_times": {"this_property": ["HSE06 single point with band energies (10 atoms, 72 k-points, bands at 8 k-points): 33 s on 16 vCPUs (AMD EPYC)."]}}